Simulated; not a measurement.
{"formula": "MnRhPdIn", "space_group": "I-4m2", "property": "orbital make-up of the electronic states", "method": {"name": "r²SCAN, with Löwdin's projections of the states", "program": "our DFT code", "known_error": "In our tests on 61 crystals, our DFT code and VASP agreed within 0.05 eV on a centre and 1 point on a share nine times in ten, but another choice of orbitals often changes a share by 10 to 60% of itself, and typically moves a centre by 0.1 eV, or by 0.3 for an early metal's d and 0.7 for a metal's p."}, "notes": ["Our DFT code projects the states on free atoms' orbitals, made orthogonal by Löwdin's method, and our own script averages over energy, so counts and shares are approximate.", "A shell's centre is the mean energy of the middle 80% of its filled states, over all its element's atoms, and its marks are the means around their 10% and 90% points. Its count includes its share of the bonds, so a formally empty shell has one too.", "Energies are from the Fermi level, and states are counted down to −12 eV, or −17 for In 5s and In 5p. A shell may have gaps between its marks, so its centre is a mean and needn't be a level. Weight in a distant band can pull a mark far out, and the centre too.", "Densities of states are of both spins, and are converged to about 5%, except beside narrow peaks and in dips. Those at the Fermi level are averaged over about 0.1 eV, so beside a steep edge they take in its tail.", "The rest of the states lies in shells that aren't named, such as most elements' outer s, or in no orbital, as between the atoms. Most metals' empty p shells aren't projected on, so their neighbours' counts and shares take in part of that weight.", "These states are calculated without spin–orbit coupling, which would split In 5p.", "The remaining notes are on the crystal's structure and ground state.", "r²SCAN can give a metal moments that are too large, or that the real one lacks, and can choose the wrong order."], "caution": "The crystal's structure or ground state is in some doubt; see the notes after the results.", "values": {"filled_shells": {"Mn 3d": {"electrons_per_atom": 5.4, "centre_eV": -3.34, "lower_mark_eV": -4.8, "upper_mark_eV": -1.5}, "Rh 4d": {"electrons_per_atom": 8.5, "centre_eV": -2.38, "lower_mark_eV": -4.5, "upper_mark_eV": -1.1}, "Pd 4d": {"electrons_per_atom": 9.3, "centre_eV": -3.54, "lower_mark_eV": -5.0, "upper_mark_eV": -1.8}, "In 5s": {"electrons_per_atom": 1.2, "centre_eV": -6.6, "lower_mark_eV": -8.3, "upper_mark_eV": -1.9}, "In 5p": {"electrons_per_atom": 2.3, "centre_eV": -3.73, "lower_mark_eV": -6.0, "upper_mark_eV": -1.0}}, "states_at_the_fermi_level_per_eV_per_atom": 0.16, "mean_states_per_eV_per_atom_in_ranges_from_the_fermi_level": {"−1.5 to 0 eV": 0.63, "−0.3 to 0 eV": 0.15, "0 to 0.3 eV": 0.19, "0 to 1.5 eV": 0.52}, "shares_at_the_fermi_level_percent": {"In 5p": 33, "Rh 4d": 27, "Mn 3d": 13, "Pd 4d": 12, "In 5s": 2, "the rest": 14}, "states_at_the_fermi_level_per_eV_per_atom_of_its_element": {"Mn 3d": 0.085, "Rh 4d": 0.17, "Pd 4d": 0.074, "In 5s": 0.013, "In 5p": 0.21}}, "structure": {"cell": {"a": 4.258, "c": 6.901}, "sites": [["Mn", "2a", 0, 0, 0], ["Rh", "2c", 0, 0.5, 0.25], ["Pd", "2d", 0, 0.5, 0.75], ["In", "2b", 0, 0, 0.5]], "relaxed_in": "r²SCAN", "starting_structure": "a calculated one from the Alexandria database"}, "ground_state": {"method": "r²SCAN", "program": "our DFT code", "energy_above_hull_meV_per_atom": 0, "magnetic_order": "antiferromagnetic"}, "notes_on_the_results": {"notes": ["Within 1.5 eV of the Fermi level the density of states, per eV and atom and averaged over about 0.1 eV, is highest (1.45) at −1.25 eV. Within 1.5 eV of the Fermi level it is lowest (0.15) at −0.15 eV.", "The remaining notes are on the crystal's structure and ground state.", "The crystal's relaxation began in space group F-43m with 4 atoms in the primitive cell, and didn't keep that symmetry.", "Against the structure on which the magnetic orders were first compared, the lowest one's relaxation strains the crystal by up to 9.0%."]}, "run_times": {"this_property": ["Our DFT code, r²SCAN single point with density of states (8 atoms, 320 k-points, 2,560-point k-mesh for the density of states, spin-polarised): 36 s on 16 vCPUs (AMD EPYC)."]}}